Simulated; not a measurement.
{"formula": "In2SbAs", "space_group": "P-4m2", "property": "surface energy and work function", "of": {"face": "(1 1 2)", "termination": "In2SbAs, with In2SbAs at 2.23 Å beneath it as cut"}, "method": {"name": "r²SCAN+rVV10 on a slab", "program": "dft", "known_error": "In our r²SCAN tests, work functions were 0.2 eV too low on average and up to 0.7 (37 faces of 16 crystals), and five elements' mean surface energies within 21% of measurement; compounds' are untested."}, "notes": ["The surface stress is rough: in our test on one face of a metal, it went from 0.8 to 1.9 N/m with the mesh and the thickness.", "The cut breaks 3.6 In–As (2.67 Å) and 3.6 In–Sb (2.79 Å) bonds per nm², for the two new faces together.", "The slab is bare and stoichiometric. A learned potential (PET-OMat) chose its cut and starting positions, from which r²SCAN+rVV10 relaxed it. A reconstruction may have been missed, and no other thickness was tried.", "The values leave out spin–orbit coupling."], "caution": "Some of these results are doubtful; see the notes after them.", "structure": {"cell": {"a": 4.456, "c": 6.309}, "sites": [["In", "2g", 0, 0.5, 0.2669], ["Sb", "1a", 0, 0, 0], ["As", "1c", 0.5, 0.5, 0.5]], "relaxed_in": "r²SCAN+rVV10", "starting_structure": "an ordered model of a disordered alloy, made by putting other elements into a structure from the Materials Project or the Crystallography Open Database and relaxing it with the learned potential PET-OMat", "slab": {"atoms": 28, "thickness_A": 15.6, "surface_cell": {"a": 6.3, "b": 8.92, "gamma": 90.0}}}, "values": {"surface_energy_J_per_m2": 0.58, "work_function_eV": null, "tensile_surface_stress_averaged_over_directions_N_per_m": 0.5, "outer_atoms_move_out_from_slab_middle_A": {"In": -0.52, "Sb": 0.39, "As": 0.15}}, "ground_state": {"method": "r²SCAN+rVV10", "program": "dft", "energy_above_hull_meV_per_atom": 23, "magnetic_order": "none"}, "notes_on_the_results": {"notes": ["The crystal has next to no gap, but the slab has one of 0.61 eV, and its Fermi level is taken at the middle of that. So its levels are unreliable, and aren't given as values.", "The remaining notes are on the crystal's structure and ground state.", "Another structure of this formula, one from Alexandria in space group I-42d, lies 13 meV per atom below the crystal.", "The ground state's bands, in r²SCAN+rVV10, touch or overlap only slightly, and that functional can close a real gap."]}, "run_times": {"this_property": ["The learned potential PET-OMat, first guess at the structure, which DFT may not use (4 atoms): 9 s on 4 vCPUs (Intel Xeon).", "The learned potential PET-OMat, screening and relaxations of candidate slabs, 3 runs (at most 112 atoms): from 27 s (1 face) to 4.2 min (12 faces) on 16 vCPUs (AMD EPYC), summing to 5.4 min.", "r²SCAN+rVV10 relaxation in a fixed cell, 4 runs (cell with vacuum): from 18 s (16 atoms, 36 k-points, 5 steps) to 61 s (28 atoms, 30 k-points, 5 steps) on 16 vCPUs (AMD EPYC), summing to 2.6 min.", "r²SCAN+rVV10 single point, 6 runs: from 12 s (8 atoms, 891 k-points) to 54 s (28 atoms, 63 k-points, cell with vacuum) on 16 vCPUs (AMD EPYC), summing to 3.0 min.", "r²SCAN+rVV10 single point, 2 runs (4 atoms): 30 s (1,755 k-points) and 2.3 min (1,890 k-points) on 4 vCPUs.", "r²SCAN+rVV10 single point with band energies, 3 runs (cell with vacuum): from 21 s (16 atoms, 81 k-points, bands at 13 k-points) to 85 s (16 atoms, 117 k-points, bands at 26 k-points) on 16 vCPUs, summing to 2.9 min.", "Together these used 3.9 vCPU-hours.", "These runs were for 4 cuts of its faces together."]}}